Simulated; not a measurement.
{"formula": "Ta2Nb3W3", "space_group": "Immm", "property": "electric field gradients and quadrupole couplings", "method": {"name": "r²SCAN", "program": "dft", "known_error": "In our tests on 74 crystals, 83 quadrupole couplings of various elements lay typically 10% from the measured ones, and within 25% four times in five, though small ones can be far off."}, "notes": ["The gradients are for atoms at rest. Vzz is the tensor's principal value of largest size. A coupling is the size of eQVzz/h, for the isotope's tabulated quadrupole moment Q (Stone, IAEA, INDC(NDS)-0833, 2021). A site's number counts its element's sites in the structure's order.", "Spin–orbit coupling is left out, which can move the gradients at and beside Ta and W. In our tests it moved some heavy elements' by next to nothing, and Bi's in Bi₂Se₃ by over half.", "We haven't compared a gradient at W1 and W2 with measurement, so the known error doesn't cover it."], "caution": "Some of these results are doubtful; see the notes after them.", "values": {"sites": {"Ta": {"Vzz_1e21_V_per_m2": 3.55, "asymmetry": 0.73, "isotope": "181Ta", "quadrupole_coupling_size_MHz": 272, "highest_NQR_line_MHz": 55.0}, "Nb1": {"Vzz_1e21_V_per_m2": -0.85, "asymmetry": 0.95, "Vzz_axis": "along b", "isotope": "93Nb", "quadrupole_coupling_size_MHz": 6.57, "highest_NQR_line_MHz": 1.01}, "Nb2": {"Vzz_1e21_V_per_m2": -2.15, "asymmetry": 0.09, "Vzz_axis": "along b", "isotope": "93Nb", "quadrupole_coupling_size_MHz": 16.7, "highest_NQR_line_MHz": 2.78}, "W1": {"Vzz_1e21_V_per_m2": 1.39, "asymmetry": 0.06}, "W2": {"Vzz_1e21_V_per_m2": 1.64, "asymmetry": 0.15}}}, "structure": {"cell": {"a": 3.25, "b": 4.654, "c": 18.121}, "sites": [["Ta", "4i", 0, 0, 0.2467], ["Nb", "2a", 0, 0, 0], ["Nb", "4j", 0.5, 0, 0.3776], ["W", "2c", 0.5, 0.5, 0], ["W", "4j", 0.5, 0, 0.1251]], "relaxed_in": "r²SCAN", "starting_structure": "a calculated one from the Alexandria database"}, "ground_state": {"method": "r²SCAN", "program": "dft", "energy_above_hull_meV_per_atom": 42, "magnetic_order": "none"}, "notes_on_the_results": {"notes": ["At Nb1, a coarser mesh of k-points changes the gradient by 14%.", "At Nb2, a coarser mesh of k-points changes the gradient by 6%.", "By Löwdin's projections, Nb1's d orbitals hold 4.35 electrons, and dxy + dx²−y² − (dxz + dyz)/2 − dz² is +0.02, with z along the axis of Vzz; Nb2's d orbitals hold 4.36 electrons, and dxy + dx²−y² − (dxz + dyz)/2 − dz² is +0.05, with z along the axis of Vzz. These counts move charge from anions to cations, so they compare only between sites with like neighbours, and to about 0.03 electron. A positive imbalance makes Vzz more positive, but uneven p orbitals, which aren't counted, often outweigh it.", "At Ta, W1 and W2, a coarser mesh of k-points may change the gradient by up to a quarter, or by 0.04 × 10²¹ V/m² where it is small.", "Where the asymmetry is near 1, Vzz's sign and axis say little."]}, "run_times": {"this_property": ["r²SCAN single point with electric field gradients, 2 runs (8 atoms): 13 s (1,620 k-points) and 25 s (3,125 k-points) on 16 vCPUs (AMD EPYC).", "r²SCAN single point (8 atoms, 640 k-points): 16 s on 4 vCPUs (AMD EPYC).", "Together these used 11 vCPU-minutes."]}}